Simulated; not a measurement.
{"formula": "YCuSe2", "space_group": "P2/m", "property": "spin–orbit splittings at the band edges", "method": {"name": "r²SCAN with spin–orbit coupling", "program": "dft", "known_error": "In our tests on 11 semiconductors with no atom heavier than tellurium, r²SCAN's split-off energies were typically 5% under the measured ones (in Carrier and Wei, arXiv:cond-mat/0403409), while its gaps are usually too narrow, and its spin splittings have had only one test against measurement (Sakano et al., arXiv:1205.3005)."}, "notes": ["The bands, and so the gap, were made self-consistent with spin–orbit coupling, with no atom moved.", "The crystal has an inversion, which with time reversal keeps every level twofold, so no band's spins are split.", "Coordinates of k are in the reciprocal axes of the conventional cell.", "The remaining notes are on the crystal's structure and ground state.", "r²SCAN puts Cu's and Ag's filled d levels too high, so such a compound's gap is typically 0.6 to 1.1 eV too narrow, and can close."], "structure": {"cell": {"a": 6.448, "b": 4.07, "c": 7.048, "beta": 91.22}, "sites": [["Y", "1a", 0, 0, 0], ["Y", "1f", 0, 0.5, 0.5], ["Cu", "2m", 0.3663, 0, 0.3397], ["Se", "2m", 0.2532, 0, 0.6718], ["Se", "2n", 0.2557, 0.5, 0.1711]], "relaxed_in": "r²SCAN", "starting_structure": "a calculated one from the Alexandria database"}, "values": {"r²SCAN_gap_without_the_coupling_eV": 1.04, "r²SCAN_gap_with_the_coupling_eV": 0.98, "valence_top_at": "Γ", "conduction_bottom_at": "zone-boundary point k = (0.5, 0.5, −0.5)", "valence_split_off_energy_eV": 0.22, "valence_spin_splitting_meV": 0, "valence_spin_splitting_coefficient_α_eV_Å": 0, "conduction_spin_splitting_meV": 0, "conduction_spin_splitting_coefficient_α_eV_Å": 0}, "ground_state": {"method": "r²SCAN", "program": "dft", "energy_above_hull_meV_per_atom": 7, "magnetic_order": "none"}, "notes_on_the_results": {"notes": ["Without the coupling, the valence edge at Γ has three levels within 79 meV. With it, the second pair of levels there lies 50 meV lower than the first, and the third 252 meV lower. That fits one threefold level which the crystal field has split, with a split-off energy of 219 meV, though the levels' orbitals weren't examined.", "Without the coupling, the conduction edge isn't a threefold level that lies clear of the other bands, so it gets no split-off energy."]}, "run_times": {"this_property": ["r²SCAN+SOC single point with band energies (8 atoms, 48 k-points, with a search for the band edges over many further k-points): 10 s on 16 vCPUs (AMD EPYC)."]}}